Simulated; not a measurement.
{"formula": "TiSn2Se6", "space_group": "C2/m", "property": "band gap under pressure", "method": {"name": "r²SCAN+rVV10, from cells of slightly less and more volume with the shape and atoms relaxed, at 0 K", "program": "dft", "known_error": "In our tests of r²SCAN on nine mostly stiff crystals without moments, the gap's dE/d ln V was on average 1.0 eV from the measured one and its dE/dP 7 meV per GPa, though a soft crystal's error per GPa can be many times that."}, "notes": ["Its molecules, chains or layers are only weakly bound to one another, so the modulus, and any slope per GPa, is rough.", "The slopes leave out spin–orbit coupling, which can change them."], "caution": "Some of these results are doubtful; see the notes after them.", "structure": {"cell": {"a": 16.615, "b": 3.737, "c": 7.603, "beta": 103.9}, "sites": [["Ti", "2a", 0, 0, 0], ["Sn", "4i", 0.3343, 0, 0.6704], ["Se", "4i", 0.1618, 0, 0.0748], ["Se", "4i", 0.1647, 0, 0.5826], ["Se", "4i", 0.4969, 0, 0.2339]], "relaxed_in": "r²SCAN+rVV10", "starting_structure": "a calculated one from the Alexandria database"}, "values": {"gap_slope_with_pressure_meV_per_GPa": -32.0, "gap_slope_with_log_volume_eV": 0.82, "least_direct_gap_slope_with_log_volume_eV": 3.29, "hydrostatic_bulk_modulus_GPa": 25.6}, "ground_state": {"method": "r²SCAN+rVV10", "program": "dft", "energy_above_hull_meV_per_atom": 53, "band_gap_eV": 0.19, "band_gap_with_spin_orbit_eV": 0.14, "magnetic_order": "none"}, "notes_on_the_results": {"notes": ["With 1% less and more volume (steps of 0.01 in ln V), and the shape and atoms relaxed, the pressure changes by +0.27 and −0.24 GPa, which is a bulk modulus of 25.6 GPa. Each 1% of volume changes a by 0.48%, b by 0.12% and c by 0.55%, and the angles too.", "The r²SCAN+rVV10 gap changes by −7 meV when squeezed and by +9 meV when stretched, so dE/d ln V is 0.82 eV and dE/dP is −32.0 meV per GPa.", "The least direct gap changes by −33 meV when squeezed and by +33 meV when stretched, so its dE/d ln V is 3.29 eV and its dE/dP is −128.3 meV per GPa.", "A slope of under 1 eV in the volume is within the method's error, so even its sign is unsure.", "The remaining notes are on the crystal's structure and ground state.", "In r²SCAN+rVV10, a gap as narrow as this crystal's is often half the real one, or less."]}, "run_times": {"this_property": ["r²SCAN+rVV10 relaxation in a fixed cell, 9 runs (9 atoms, 200 k-points): from 6 s (1 step) to 27 s (4 steps) on 16 vCPUs, summing to 2.4 min.", "r²SCAN+rVV10 single point with band energies, 2 runs (9 atoms, bands at 180 k-points): 12 s (108 k-points) and 15 s (96 k-points) on 16 vCPUs (Intel Xeon).", "Together these used 46 vCPU-minutes."]}}